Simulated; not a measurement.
{"material": "amorphous SiO₂/largely crystalline HfO₂ with an oxide layer of 75% Sn and 25% Li", "family": "dipole layers between amorphous silica and largely crystalline hafnia", "design": {"dopant": "Sn", "codopant": "Li", "share": 25}, "added_cations_1e14_per_cm2": {"Li": 1.81, "Sn": 5.44}, "method": "Learned potentials made this structure. NEP89 quenched the two films, and PET-MAD relaxed them, and then, with every mass set to 25 u, melted the middle of the stack at 5000 K, held it at 3200 K for 4.5 ps, cooled it to 1400 K in 9 ps and then to 100 K, and relaxed it. r²SCAN at 500 eV (PAW, Γ point, dipole correction) then relaxed it for up to 12 steps, towards 0.12 eV/Å. Atoms tagged 0 stayed where the potentials put them, and those tagged 2 moved as one body. The undoped stacks' and crystalline oxides' values were calculated beforehand in the DFT code, with the same PAW files. A threshold shift is the vacuum step of a blank, which is the same stack with a layer of HfO₂, less this stack's.", "check_against_measurements": "This method missed its check: for six elements, differences between mean shifts were 0.32 V off, where 0.25 was allowed and predicting no change gives 0.44. That supports a large change's direction, and not its size. The other quantities are unchecked. No measured shift was compared for Li. No measured shift was compared for Sn.", "limits": "There is no silicon channel, gate metal or fixed charge, and the layer was put at the interface by hand. The potentials have no explicit long-range electrostatics. PET-MAD's energies favour large dipoles more than r²SCAN's do, so it probably exaggerates differences between layers. The slab's free faces can set its gap. The melt's height is fixed by an assumed volume for each oxide, which the added thickness mostly repeats.", "note": "This is one small glass. Its step scatters from glass to glass by 0.6 to 1.2 V, depending on the layer, so only the mean of many is a prediction. A state's shares are as the DFT code divides it among the atoms, and another division would give other shares.", "zero_of_the_shifts": "The blank only adds HfO₂ to HfO₂, which should shift nothing, yet its vacuum step lies 0.26 ± 0.05 V from that of the stack with no layer, for an unknown cause. So the zero of these shifts is unsure by about that much, and those from the blank were mostly more negative than the measured ones.", "threshold_shift_of_all_cells_V": {"mean": -0.307, "standard_error": 0.076, "cells": 122, "mean_from_the_stack_with_no_layer": -0.059}, "r2SCAN": {"vacuum_step_hafnia_less_silica_eV": 0.661, "slab_gap_eV": 2.108, "highest_filled_state_shares": {"O": 0.95, "Si": 0.0, "Hf": 0.05, "Sn": 0.0, "Li": 0.0}, "lowest_empty_state_shares": {"O": 0.58, "Si": 0.11, "Hf": 0.01, "Sn": 0.29, "Li": 0.0}, "threshold_shift_V": -2.043, "largest_force_left_eV_per_angstrom": 0.099, "dopants": {"Li": {"effective_coordination_number": 3.34, "oxygen_bond_angstrom": 2.047, "share_of_its_oxygens_on_Si": 0.29, "share_of_its_oxygens_on_Hf": 0.71}, "Sn": {"effective_coordination_number": 4.82, "oxygen_bond_angstrom": 2.029, "share_of_its_oxygens_on_Si": 0.41, "share_of_its_oxygens_on_Hf": 0.55}}, "Si_O_Si_bridges": 42, "oxygens_on_one_Si": 11, "O_O_bonds": 0}, "structure_from_the_learned_potentials": {"cell_angstrom": [10.5, 10.5, 29.0], "elements": "O O O O O O O O Si O Si O O O Si O Si O O Si O Si O O Si Si Si O O O Si O O O Si O Si O O O Si O O O O O O O O Si Si Si Si O Si O O O O Si O O Si O Si O Si O O O Si Si Hf O O Hf Hf O O O O Hf O O O O O Hf O Hf O O O O Hf O O Hf O Hf O Hf O O O O O O Hf O O O O Hf Hf Hf O Hf O O Hf O O O Hf O Hf O O O Hf Hf O O Hf O Hf O O O Hf O Hf O O Sn O O O O Sn Li Sn O Sn O O O O Sn O Sn O Li O", "tags": "001010101101101100101000000111100101010101101000101000101111001110101011212122221212212111121121211212122211222212112122112122122122112111121211111111111111111111111", "positions_angstrom": [[5.346, 7.885, 5.585], [6.791, 5.822, 5.986], [6.923, 2.263, 10.254], [0.037, 2.566, 6.801], [6.914, 6.539, 12.145], [3.437, 4.273, 8.22], [9.279, 4.761, 12.843], [1.665, 0.792, 5.833], [3.63, 8.648, 11.452], [7.278, 0.679, 14.443], [1.586, 2.216, 6.595], [7.246, 5.062, 9.9], [0.21, 9.349, 10.89], [2.336, 8.826, 7.331], [7.865, 1.447, 9.331], [1.643, 2.994, 9.997], [7.77, 0.373, 6.434], [4.191, 5.452, 5.961], [5.01, 5.191, 10.892], [1.474, 7.513, 7.808], [5.187, 1.401, 12.413], [8.383, 5.905, 6.255], [7.542, 0.557, 8.029], [5.347, 9.317, 7.781], [9.937, 8.491, 6.045], [5.214, 8.133, 8.896], [2.143, 9.734, 5.97], [0.609, 3.677, 14.628], [4.822, 8.179, 12.416], [3.98, 8.478, 9.871], [9.91, 0.231, 11.254], [5.153, 6.782, 7.981], [8.458, 3.424, 8.12], [2.694, 2.214, 12.389], [2.932, 2.97, 9.035], [3.246, 10.216, 11.625], [5.375, 6.476, 6.384], [7.121, 8.676, 13.618], [8.534, 5.994, 7.88], [2.245, 7.88, 11.786], [9.028, 3.075, 6.622], [1.769, 3.073, 17.79], [9.726, 4.654, 10.056], [8.937, 9.77, 6.135], [10.421, 6.727, 11.42], [9.098, 7.178, 5.508], [3.725, 9.862, 5.529], [1.899, 6.135, 7.028], [9.22, 0.836, 9.882], [8.52, 4.809, 8.991], [6.1, 7.489, 13.19], [2.922, 4.879, 6.789], [5.168, 9.394, 6.153], [10.449, 7.977, 7.5], [8.081, 9.976, 13.716], [0.84, 8.941, 5.266], [6.358, 7.598, 9.928], [0.328, 1.469, 11.766], [8.685, 10.407, 12.252], [1.387, 2.705, 11.556], [6.382, 10.398, 5.72], [2.355, 1.893, 7.981], [0.92, 7.859, 10.855], [4.185, 2.487, 9.928], [10.046, 4.891, 14.324], [8.192, 1.866, 5.926], [3.642, 0.9, 12.618], [2.261, 3.598, 5.997], [1.456, 7.364, 9.404], [8.988, 4.465, 5.771], [10.21, 5.119, 11.561], [6.323, 6.131, 10.7], [3.966, 2.568, 23.309], [4.389, 8.645, 16.098], [2.677, 4.321, 23.679], [5.577, 1.805, 14.623], [1.301, 4.319, 22.209], [0.178, 9.57, 21.912], [7.958, 6.063, 21.718], [7.953, 9.564, 21.718], [5.575, 6.613, 14.418], [3.963, 9.568, 23.31], [6.682, 7.256, 19.916], [5.432, 6.068, 21.911], [5.117, 7.818, 23.73], [3.824, 4.598, 19.306], [2.704, 9.568, 21.726], [5.496, 5.844, 18.991], [2.28, 9.478, 17.942], [0.365, 8.075, 18.29], [3.75, 0.476, 14.171], [7.922, 7.816, 23.67], [6.845, 0.801, 20.096], [3.957, 3.004, 15.292], [1.3, 7.82, 22.211], [7.352, 5.645, 17.905], [2.672, 0.818, 23.68], [3.346, 9.161, 19.596], [1.948, 6.702, 17.594], [3.968, 6.068, 23.307], [9.033, 4.081, 18.892], [6.552, 4.319, 22.204], [1.48, 1.175, 19.848], [10.363, 7.82, 23.734], [5.119, 4.318, 23.731], [2.674, 7.821, 23.682], [5.025, 9.476, 18.7], [4.174, 1.43, 19.309], [9.211, 9.568, 23.302], [2.708, 6.072, 21.725], [0.181, 2.57, 21.913], [5.427, 9.57, 21.914], [1.41, 4.236, 20.207], [9.213, 2.569, 23.302], [8.135, 3.868, 16.933], [0.355, 1.364, 18.086], [5.114, 0.819, 23.733], [2.798, 2.788, 19.6], [7.921, 0.82, 23.667], [10.361, 0.819, 23.731], [8.413, 9.97, 19.412], [1.594, 7.95, 20.095], [7.924, 4.321, 23.68], [9.16, 8.121, 19.519], [6.544, 0.82, 22.201], [7.955, 2.577, 21.718], [5.708, 0.809, 18.243], [0.184, 6.071, 21.918], [10.366, 4.317, 23.733], [10.092, 10.011, 17.967], [1.298, 0.819, 22.209], [9.213, 6.067, 23.304], [0.318, 6.328, 14.182], [6.671, 4.417, 20.137], [6.547, 7.82, 22.201], [0.038, 6.189, 19.079], [2.171, 5.969, 19.524], [3.943, 7.219, 19.43], [1.934, 8.554, 15.268], [2.706, 2.566, 21.727], [8.519, 6.103, 19.536], [5.429, 2.57, 21.913], [7.909, 2.7, 19.707], [9.428, 2.239, 16.947], [9.394, 9.616, 14.628], [3.288, 7.018, 16.189], [3.034, 5.336, 15.147], [6.839, 2.547, 18.039], [1.686, 1.128, 16.167], [4.887, 5.895, 16.963], [0.03, 8.039, 15.041], [8.664, 0.276, 16.434], [3.102, 10.194, 16.06], [6.501, 3.438, 15.641], [5.06, 4.796, 15.086], [9.774, 7.576, 16.725], [4.916, 0.804, 16.373], [9.354, 1.267, 19.578], [8.949, 4.897, 15.475], [5.353, 3.223, 11.352], [1.007, 4.222, 11.97], [2.081, 3.199, 15.816], [5.564, 3.653, 13.313], [5.986, 8.647, 17.253], [7.379, 10.086, 17.739]]}, "structure_after_r2SCAN": {"cell_angstrom": [10.5, 10.5, 29.0], "elements": "O O O O O O O O Si O Si O O O Si O Si O O Si O Si O O Si Si Si O O O Si O O O Si O Si O O O Si O O O O O O O O Si Si Si Si O Si O O O O Si O O Si O Si O Si O O O Si Si Hf O O Hf Hf O O O O Hf O O O O O Hf O Hf O O O O Hf O O Hf O Hf O Hf O O O O O O Hf O O O O Hf Hf Hf O Hf O O Hf O O O Hf O Hf O O O Hf Hf O O Hf O Hf O O O Hf O Hf O O Sn O O O O Sn Li Sn O Sn O O O O Sn O Sn O Li O", "tags": "001010101101101100101000000111100101010101101000101000101111001110101011212122221212212111121121211212122211222212112122112122122122112111121211111111111111111111111", "positions_angstrom": [[5.346, 7.885, 5.585], [6.791, 5.822, 5.986], [6.941, 2.318, 10.206], [0.037, 2.566, 6.801], [6.948, 6.664, 12.108], [3.437, 4.273, 8.22], [9.305, 4.909, 12.799], [1.665, 0.792, 5.833], [3.648, 8.754, 11.443], [7.296, 0.87, 14.358], [1.586, 2.216, 6.595], [7.266, 5.094, 9.917], [0.225, 9.441, 10.843], [2.336, 8.826, 7.331], [7.891, 1.501, 9.298], [1.63, 3.039, 9.965], [7.77, 0.373, 6.434], [4.191, 5.452, 5.961], [5.016, 5.301, 10.835], [1.474, 7.513, 7.808], [5.219, 1.546, 12.376], [8.383, 5.905, 6.255], [7.542, 0.557, 8.029], [5.347, 9.317, 7.781], [9.937, 8.491, 6.045], [5.214, 8.133, 8.896], [2.143, 9.734, 5.97], [0.632, 3.986, 14.6], [4.864, 8.303, 12.375], [3.997, 8.508, 9.868], [9.932, 0.331, 11.203], [5.153, 6.782, 7.981], [8.458, 3.424, 8.12], [2.713, 2.32, 12.348], [2.932, 2.97, 9.035], [3.304, 10.331, 11.59], [5.375, 6.476, 6.384], [7.165, 8.849, 13.544], [8.534, 5.994, 7.88], [2.254, 8.001, 11.774], [9.028, 3.075, 6.622], [1.864, 3.385, 17.731], [9.747, 4.685, 10.026], [8.937, 9.77, 6.135], [10.424, 6.812, 11.325], [9.098, 7.178, 5.508], [3.725, 9.862, 5.529], [1.899, 6.135, 7.028], [9.281, 0.941, 9.81], [8.52, 4.809, 8.991], [6.161, 7.65, 13.145], [2.922, 4.879, 6.789], [5.168, 9.394, 6.153], [10.449, 7.977, 7.5], [8.105, 10.162, 13.651], [0.84, 8.941, 5.266], [6.41, 7.651, 9.874], [0.341, 1.558, 11.748], [8.666, 10.547, 12.152], [1.395, 2.791, 11.537], [6.382, 10.398, 5.72], [2.355, 1.893, 7.981], [0.94, 7.953, 10.833], [4.195, 2.535, 9.927], [10.05, 5.167, 14.277], [8.192, 1.866, 5.926], [3.685, 1.026, 12.587], [2.261, 3.598, 5.997], [1.496, 7.416, 9.398], [8.988, 4.465, 5.771], [10.236, 5.209, 11.517], [6.352, 6.206, 10.686], [4.056, 2.964, 23.256], [4.447, 8.921, 16.028], [2.767, 4.717, 23.626], [5.618, 2.024, 14.584], [1.39, 4.716, 22.156], [0.268, 9.966, 21.86], [8.048, 6.459, 21.665], [8.042, 9.961, 21.665], [5.661, 6.794, 14.385], [4.052, 9.964, 23.257], [6.769, 7.629, 19.837], [5.521, 6.465, 21.858], [5.206, 8.214, 23.677], [3.912, 4.937, 19.269], [2.794, 9.964, 21.673], [5.564, 6.205, 18.936], [2.356, 9.842, 17.89], [0.439, 8.441, 18.263], [3.798, 0.644, 14.14], [8.012, 8.213, 23.618], [6.894, 1.182, 20.037], [3.952, 3.25, 15.14], [1.389, 8.217, 22.158], [7.411, 6.012, 17.838], [2.761, 1.214, 23.628], [3.449, 9.558, 19.543], [2.017, 7.051, 17.54], [4.058, 6.464, 23.254], [9.084, 4.435, 18.817], [6.641, 4.715, 22.151], [1.506, 1.579, 19.812], [10.453, 8.217, 23.681], [5.208, 4.714, 23.678], [2.764, 8.217, 23.629], [5.129, 9.79, 18.613], [4.146, 1.623, 19.306], [9.301, 9.964, 23.249], [2.798, 6.468, 21.672], [0.27, 2.966, 21.86], [5.517, 9.966, 21.861], [1.505, 4.596, 20.144], [9.303, 2.965, 23.25], [8.149, 4.206, 16.888], [0.388, 1.733, 18.074], [5.204, 1.215, 23.68], [2.884, 3.142, 19.57], [8.011, 1.217, 23.614], [10.451, 1.215, 23.678], [8.466, 10.336, 19.359], [1.695, 8.346, 20.027], [8.014, 4.717, 23.627], [9.232, 8.499, 19.467], [6.634, 1.216, 22.148], [8.045, 2.973, 21.666], [5.747, 1.155, 18.229], [0.273, 6.467, 21.865], [10.455, 4.713, 23.68], [10.158, 10.377, 17.92], [1.388, 1.216, 22.156], [9.302, 6.463, 23.252], [0.28, 6.616, 14.058], [6.758, 4.815, 20.084], [6.637, 8.216, 22.148], [0.12, 6.562, 19.053], [2.256, 6.339, 19.484], [4.026, 7.581, 19.353], [1.982, 8.83, 15.195], [2.796, 2.962, 21.674], [8.58, 6.481, 19.484], [5.518, 2.966, 21.86], [7.951, 3.08, 19.659], [9.453, 2.596, 16.897], [9.438, 9.84, 14.531], [3.367, 7.288, 16.141], [3.077, 5.63, 15.062], [6.834, 2.931, 18.007], [1.723, 1.42, 16.08], [4.912, 6.115, 16.901], [0.09, 8.293, 15.008], [8.75, 0.635, 16.379], [3.135, 10.461, 16.027], [6.519, 3.677, 15.569], [5.066, 5.016, 15.044], [9.84, 7.901, 16.702], [4.943, 1.115, 16.34], [9.393, 1.644, 19.522], [8.938, 5.228, 15.402], [5.38, 3.333, 11.311], [1.037, 4.32, 11.917], [2.103, 3.445, 15.754], [5.614, 3.839, 13.226], [6.082, 9.038, 17.154], [7.444, 10.487, 17.68]]}, "run_times": ["melt and quench of 2 cells with the learned potential PET-MAD, 64 runs (165 atoms): 2,043 to 7,352 s each on 4 vCPUs (AMD EPYC, Intel Xeon).", "r²SCAN relaxation, 126 runs (165 atoms): 115 to 735 s each on 16 vCPUs (AMD EPYC, Intel Xeon).", "HSE06 single point, 3 runs (165 atoms): 440 to 572 s each on 16 vCPUs (AMD EPYC)."]}